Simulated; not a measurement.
{"series": "Mn in place of Ni at the interfaces of NiAl (CsCl type)", "what_changes": "the other material or the faces that meet", "about": "These values are gathered from the members' own records, and the series may have further members that aren't given here. A pair of members is compared in the methods that have both. The methods disagree on it if two put it in opposite orders, each by more than any stated margin, and it's otherwise too close to tell if one is within that margin. Signs are counted likewise. A percentage is null where the mean size is within the margin. Agreement between methods doesn't show that they're right.", "quantities": [{"quantity": "segregation energy, in eV: the guest's lowest form at the interface less its lowest in the bulk, so negative where it's bound", "methods_and_checks": [{"for": ["coincidence interface of NiAl(110) with two sheets of graphene"], "about": "r²SCAN+rVV10 relaxations, from a learned potential's search, with the other methods as single points on those structures, scaled to their own lattices. They're at 0 K, with one guest in a small periodic cell. A guest is kept to its named sort of site, in the bulk too, though it may prefer another. In our tests on 6 cases at interfaces, twice the area moved the lowest segregation energy by 0.04 eV on average (8% of the mean size, and at most 0.11 eV), and the change in the work of separation by 0.07 eV on average (8% of the mean size, and at most 0.18 eV). Harder searches on other potentials found a form over 0.05 eV lower, in the bulk or at the interface, in none of 20 random cases, and on the faces in 4 of 20. None of those tests had a compound wire or SiO2. Too few measurements could be compared to pass or fail our segregation energies at interfaces. Against the only one, a loosely measured enthalpy at Al's interface with Al₂O₃, r²SCAN bound the guest too weakly, by 57% of the measured size."}, {"for": ["coincidence interface of NiAl(110) with Si-terminated 3C-SiC(111)", "coincidence interface of NiAl(110) with Ru(0001)", "coincidence interface of NiAl(110) with bcc Ta(110)", "coincidence interface of NiAl(110) with N-terminated wurtzite AlN(000-1)", "coincidence interface of NiAl(110) with Ta-terminated WC-type TaN(0001)", "coincidence interface of NiAl(110) with O-terminated α-quartz SiO2(0001)"], "about": "r²SCAN relaxations, from a learned potential's search, with the other methods as single points on those structures, scaled to their own lattices. They're at 0 K, with one guest in a small periodic cell. A guest is kept to its named sort of site, in the bulk too, though it may prefer another. In our tests on 6 cases at interfaces, twice the area moved the lowest segregation energy by 0.04 eV on average (8% of the mean size, and at most 0.11 eV), and the change in the work of separation by 0.07 eV on average (8% of the mean size, and at most 0.18 eV). Harder searches on other potentials found a form over 0.05 eV lower, in the bulk or at the interface, in none of 20 random cases, and on the faces in 4 of 20. None of those tests had a compound wire or SiO2. Too few measurements could be compared to pass or fail our segregation energies at interfaces. Against the only one, a loosely measured enthalpy at Al's interface with Al₂O₃, r²SCAN bound the guest too weakly, by 57% of the measured size."}], "members": [{"member": "coincidence interface of NiAl(110) with two sheets of graphene", "r²SCAN+rVV10": -0.65, "rev-vdW-DF2": -0.14, "RPBE+D4": -0.29}, {"member": "coincidence interface of NiAl(110) with Si-terminated 3C-SiC(111)", "r²SCAN": -1.02, "PBEsol": -0.91, "RPBE": -0.86}, {"member": "coincidence interface of NiAl(110) with Ru(0001)", "r²SCAN": -0.85, "PBEsol": -0.58, "RPBE": -0.66}, {"member": "coincidence interface of NiAl(110) with bcc Ta(110)", "r²SCAN": -0.45, "PBEsol": -0.5, "RPBE": -0.44}, {"member": "coincidence interface of NiAl(110) with N-terminated wurtzite AlN(000-1)", "note": "The clean interface already has Ni on a site of the crystal's Al (2.8 Å from the plane). Sites here are named by their atoms in the clean cell. So a guest or vacancy in such an atom's place is really on the other sublattice, and its binding includes that antisite's removal, while the other element in its place restores the crystal's order.", "r²SCAN": -1.21, "PBEsol": -0.84, "RPBE": -0.92}, {"member": "coincidence interface of NiAl(110) with Ta-terminated WC-type TaN(0001)", "r²SCAN": -0.57, "PBEsol": -0.53, "RPBE": -0.53}, {"member": "coincidence interface of NiAl(110) with O-terminated α-quartz SiO2(0001)", "note": "The clean interface already has Ni on sites of the crystal's Al (1.3 to 1.6 Å from the plane). Sites here are named by their atoms in the clean cell. So a guest or vacancy in such an atom's place is really on the other sublattice, and its binding includes that antisite's removal, while the other element in its place restores the crystal's order.", "r²SCAN": -1.55, "PBEsol": -0.81, "RPBE": -1.08}], "agreement": {"margin": 0.05, "PBEsol against r²SCAN": {"on_each_member's_sign": {"agree": 6, "disagree": 0}, "on_each_pair's_order": {"agree": 10, "disagree": 2, "too_close_to_tell": 3}, "mean_difference": 0.247, "mean_absolute_difference_as_percent_of_the_mean_size": 28.0, "mean_absolute_difference_in_changes_between_members_as_percent_of_their_mean_size": 67.2}, "RPBE against r²SCAN": {"on_each_member's_sign": {"agree": 6, "disagree": 0}, "on_each_pair's_order": {"agree": 15, "disagree": 0}, "mean_difference": 0.193, "mean_absolute_difference_as_percent_of_the_mean_size": 20.5, "mean_absolute_difference_in_changes_between_members_as_percent_of_their_mean_size": 40.6}}}, {"quantity": "change in the ideal work of separation, in eV for each guest, when the interface is parted into two free faces, with the guest on the face of the wire", "methods_and_checks": [{"for": ["coincidence interface of NiAl(110) with two sheets of graphene"], "about": "r²SCAN+rVV10 relaxations, from a learned potential's search, with the other methods as single points on those structures, scaled to their own lattices. They're at 0 K, with one guest in a small periodic cell. A guest is kept to its named sort of site, in the bulk too, though it may prefer another. In our tests on 6 cases at interfaces, twice the area moved the lowest segregation energy by 0.04 eV on average (8% of the mean size, and at most 0.11 eV), and the change in the work of separation by 0.07 eV on average (8% of the mean size, and at most 0.18 eV). Harder searches on other potentials found a form over 0.05 eV lower, in the bulk or at the interface, in none of 20 random cases, and on the faces in 4 of 20. None of those tests had a compound wire or SiO2. This sort missed its lab check, of the sign of a guest's effect on adhesion. With the guest in the lowest form that counted on either face, r²SCAN (in some cases r²SCAN+rVV10) had the right sign in 12 of 13 cases where it lowers a measured adhesion, and in 6 of 11 where it raises one (3 of 11 before we found values on oxides' faces unsound, and stopped counting them). With the guest kept on the wire's face those were 9 of 13 and 9 of 11. Most of the measurements are loose, and a bare face can be far more reactive than a real one."}, {"for": ["coincidence interface of NiAl(110) with Si-terminated 3C-SiC(111)", "coincidence interface of NiAl(110) with Ru(0001)", "coincidence interface of NiAl(110) with bcc Ta(110)", "coincidence interface of NiAl(110) with N-terminated wurtzite AlN(000-1)", "coincidence interface of NiAl(110) with Ta-terminated WC-type TaN(0001)", "coincidence interface of NiAl(110) with O-terminated α-quartz SiO2(0001)"], "about": "r²SCAN relaxations, from a learned potential's search, with the other methods as single points on those structures, scaled to their own lattices. They're at 0 K, with one guest in a small periodic cell. A guest is kept to its named sort of site, in the bulk too, though it may prefer another. In our tests on 6 cases at interfaces, twice the area moved the lowest segregation energy by 0.04 eV on average (8% of the mean size, and at most 0.11 eV), and the change in the work of separation by 0.07 eV on average (8% of the mean size, and at most 0.18 eV). Harder searches on other potentials found a form over 0.05 eV lower, in the bulk or at the interface, in none of 20 random cases, and on the faces in 4 of 20. None of those tests had a compound wire or SiO2. This sort missed its lab check, of the sign of a guest's effect on adhesion. With the guest in the lowest form that counted on either face, r²SCAN (in some cases r²SCAN+rVV10) had the right sign in 12 of 13 cases where it lowers a measured adhesion, and in 6 of 11 where it raises one (3 of 11 before we found values on oxides' faces unsound, and stopped counting them). With the guest kept on the wire's face those were 9 of 13 and 9 of 11. Most of the measurements are loose, and a bare face can be far more reactive than a real one."}], "members": [{"member": "coincidence interface of NiAl(110) with two sheets of graphene", "r²SCAN+rVV10": 0.01, "rev-vdW-DF2": 0.01, "RPBE+D4": 0.03}, {"member": "coincidence interface of NiAl(110) with Si-terminated 3C-SiC(111)", "r²SCAN": 0.41, "PBEsol": 0.82, "RPBE": 0.56}, {"member": "coincidence interface of NiAl(110) with Ru(0001)", "note": "The clean NiAl parts more easily within itself, so this isn't where the joint would break, and its own atoms may also gain by staying on the other face.", "r²SCAN": 0.23, "PBEsol": 0.47, "RPBE": 0.35}, {"member": "coincidence interface of NiAl(110) with bcc Ta(110)", "note": "The clean NiAl parts more easily within itself, so this isn't where the joint would break, and its own atoms may also gain by staying on the other face.", "r²SCAN": -0.16, "PBEsol": 0.39, "RPBE": 0.14}, {"member": "coincidence interface of NiAl(110) with N-terminated wurtzite AlN(000-1)", "r²SCAN": -0.36, "PBEsol": -0.24, "RPBE": -0.26}, {"member": "coincidence interface of NiAl(110) with Ta-terminated WC-type TaN(0001)", "note": "In r²SCAN, on the faces, the cell without the guest is magnetic, which may be an artefact. The clean NiAl parts more easily within itself, so this isn't where the joint would break, and its own atoms may also gain by staying on the other face.", "r²SCAN": -0.06, "PBEsol": 0.43, "RPBE": 0.22}, {"member": "coincidence interface of NiAl(110) with O-terminated α-quartz SiO2(0001)", "r²SCAN": -0.48, "PBEsol": -0.43, "RPBE": -0.32}], "agreement": {"margin": 0.05, "PBEsol against r²SCAN": {"on_each_member's_sign": {"agree": 4, "disagree": 2}, "on_each_pair's_order": {"agree": 13, "disagree": 0, "too_close_to_tell": 2}, "mean_difference": 0.31, "mean_absolute_difference_as_percent_of_the_mean_size": 109.4, "mean_absolute_difference_in_changes_between_members_as_percent_of_their_mean_size": 59.8}, "RPBE against r²SCAN": {"on_each_member's_sign": {"agree": 4, "disagree": 2}, "on_each_pair's_order": {"agree": 15, "disagree": 0}, "mean_difference": 0.185, "mean_absolute_difference_as_percent_of_the_mean_size": 65.3, "mean_absolute_difference_in_changes_between_members_as_percent_of_their_mean_size": 23.6}}}, {"quantity": "change in the ideal work of separation, in eV for each guest, when the interface is parted into two free faces, with the guest on the face of the other material", "methods_and_checks": ["r²SCAN relaxations, from a learned potential's search, with the other methods as single points on those structures, scaled to their own lattices. They're at 0 K, with one guest in a small periodic cell. A guest is kept to its named sort of site, in the bulk too, though it may prefer another. In our tests on 6 cases at interfaces, twice the area moved the lowest segregation energy by 0.04 eV on average (8% of the mean size, and at most 0.11 eV), and the change in the work of separation by 0.07 eV on average (8% of the mean size, and at most 0.18 eV). Harder searches on other potentials found a form over 0.05 eV lower, in the bulk or at the interface, in none of 20 random cases, and on the faces in 4 of 20. None of those tests had a compound wire or SiO2. This sort missed its lab check, of the sign of a guest's effect on adhesion. With the guest in the lowest form that counted on either face, r²SCAN (in some cases r²SCAN+rVV10) had the right sign in 12 of 13 cases where it lowers a measured adhesion, and in 6 of 11 where it raises one (3 of 11 before we found values on oxides' faces unsound, and stopped counting them). With the guest kept on the wire's face those were 9 of 13 and 9 of 11. Most of the measurements are loose, and a bare face can be far more reactive than a real one."], "members": [{"member": "coincidence interface of NiAl(110) with Si-terminated 3C-SiC(111)", "r²SCAN": 0.74, "PBEsol": 1.03, "RPBE": 0.72}, {"member": "coincidence interface of NiAl(110) with Ru(0001)", "note": "The clean NiAl parts more easily within itself, so this isn't where the joint would break, and its own atoms may also gain by staying on the other face.", "r²SCAN": 0.69, "PBEsol": 1.09, "RPBE": 0.9}, {"member": "coincidence interface of NiAl(110) with bcc Ta(110)", "note": "The clean NiAl parts more easily within itself, so this isn't where the joint would break, and its own atoms may also gain by staying on the other face.", "r²SCAN": 0.4, "PBEsol": 1.19, "RPBE": 0.72}, {"member": "coincidence interface of NiAl(110) with Ta-terminated WC-type TaN(0001)", "note": "In r²SCAN, on the faces, the cell without the guest is magnetic, which may be an artefact. The clean NiAl parts more easily within itself, so this isn't where the joint would break, and its own atoms may also gain by staying on the other face.", "r²SCAN": 0.23, "PBEsol": 1.07, "RPBE": 0.57}], "agreement": {"margin": 0.05, "PBEsol against r²SCAN": {"on_each_member's_sign": {"agree": 4, "disagree": 0}, "on_each_pair's_order": {"agree": 1, "disagree": 2, "too_close_to_tell": 3}, "mean_difference": 0.58, "mean_absolute_difference_as_percent_of_the_mean_size": 112.6, "mean_absolute_difference_in_changes_between_members_as_percent_of_their_mean_size": 112.1}, "RPBE against r²SCAN": {"on_each_member's_sign": {"agree": 4, "disagree": 0}, "on_each_pair's_order": {"agree": 4, "disagree": 0, "too_close_to_tell": 2}, "mean_difference": 0.212, "mean_absolute_difference_as_percent_of_the_mean_size": 43.2, "mean_absolute_difference_in_changes_between_members_as_percent_of_their_mean_size": 65.4}}}]}